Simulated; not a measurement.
{"formula": "BaRuTeO6", "space_group": "P312", "property": "piezoelectric response", "method": {"name": "r²SCAN, from the Berry phases and stresses of strained cells, the Born charges and the vibrations at Γ, at 0 K, with those charges from Berry phases, and with the electronic permittivity in HSE06, in its magnetic order", "program": "dft", "known_error": "In our tests of r²SCAN on three crystals like wurtzite, d₃₃ was 2 to 20% from the measured one, and a soft crystal's coefficients, or those whose electrons' and atoms' parts largely cancel, can be much further off; none of those tests was on a magnet."}, "notes": ["Perturbation theory here doesn't take r²SCAN with spin, so the electronic permittivity, on which k² and g rest in part, is HSE06's. In our tests HSE06's electronic permittivity was 5% below the measured one in MnO, and 7 to 25% below PBEsol+U's in four oxides.", "The coefficients are the independent ones of one domain, in Voigt's notation, with x along a and y in the plane of a and b. e is for a held strain, and d for a free crystal. Both change sign in the inverted crystal.", "The values leave out spin–orbit coupling.", "The remaining notes are on the crystal's structure and ground state.", "The magnetic orders were compared without spin–orbit coupling, which is strong on Ru, and can change which is lowest.", "r²SCAN can choose the wrong magnetic order, or give one to a crystal that really has none."], "caution": "The crystal's structure or ground state is in some doubt; see the notes after the results.", "structure": {"cell": {"a": 5.273, "c": 5.759}, "sites": [["Ba", "1a", 0, 0, 0], ["Ru", "1d", "1/3", "2/3", 0.5], ["Te", "1f", "2/3", "1/3", 0.5], ["O", "6l", 0.3905, 0.0066, 0.6917]], "relaxed_in": "r²SCAN", "starting_structure": "a calculated one, made by putting other elements into a structure from the Materials Project or the Crystallography Open Database and relaxing it with the learned potential PET-OMat"}, "values": {"largest_longitudinal_e_C_per_m2": 0.17, "largest_longitudinal_d_pC_per_N": 2.4, "largest_shear_d_pC_per_N": 5.3, "size_of_hydrostatic_d_pC_per_N": 0.0, "largest_longitudinal_g_mV_m_per_N": 22.0, "largest_thickness_coupling_k2_percent": 0.1, "largest_shear_thickness_coupling_k2_percent": 0.7, "largest_clamped_film_e31f_C_per_m2": 0.28, "largest_harvesting_figure_GPa": 0.73, "e_C_per_m2": {"e14": -0.04, "e22": -0.17}, "d_pC_per_N": {"d14": -3.4, "d22": -2.4}, "elastic_constants_GPa": {"C11": 207, "C12": 112, "C13": 53.2, "C33": 108, "C44": 33.7, "C15": -15.3}}, "ground_state": {"method": "r²SCAN", "program": "dft", "energy_above_hull_meV_per_atom": 0, "magnetic_order": "antiferromagnetic", "kind_of_order_is_decided_in_this_method": false}, "notes_on_the_results": {"notes": ["The longitudinal e is largest in size along the lattice's [1 −1 0], at −0.17 C/m². Of that, +0.02 comes from the electrons with the atoms held, and −0.19 from the atoms' shifts, to which the vibration at 408 cm⁻¹ (86% O, by kinetic energy) gives −0.42.", "A plate's most nearly longitudinal thickness vibration has a coupling k² of up to 0.1%, with the plate's normal along the lattice's [1 −1 0]. Along it, the static permittivity with the cell held is 12.0, and the stiffness against stretching is 207 GPa. A shear thickness vibration's k² is up to 0.7%, with the normal along (x, y, z) = (−0.92, 0.00, 0.39). Its motion is along (x, y, z) = (0.00, 1.00, 0.00), with an e of 0.16 C/m² in size and a stiffness at zero field of 34.1 GPa. The static permittivity along that normal is 11.3.", "In a film that its substrate holds in the plane, the transverse coefficient e₃₁,f, which is the charge on its faces for a stretch in the plane, is up to 0.28 C/m² in size, with the film's normal along the lattice's [1 −1 0]. With that normal, e₃₁,f is +0.28 C/m² for a stretch along (x, y, z) = (0.49, 0.84, −0.22), against +0.03 for one across that. Of the +0.28, −0.09 comes from the electrons with the atoms held, and +0.37 from the atoms' shifts, to which the vibration at 408 cm⁻¹ (86% O, by kinetic energy) gives +0.87. The harvesting figure e₃₁,f²/ε is up to 0.73 GPa, with the normal along the lattice's [1 −1 0], where the film's relative permittivity is 12.1.", "In size, the largest longitudinal d is 2.4 pC/N, along the lattice's [1 −1 0]. The largest voltage coefficient g of a plate with electrodes on its faces, which is d over the free crystal's permittivity, both along its normal, is 22.0 mV m/N, along the lattice's [1 −1 0]. The largest shear coefficient of any cut is 5.3 pC/N in size, with the field along (x, y, z) = (−0.95, 0.00, 0.30), and the shear in a plane that contains the field. The crystal isn't polar, so an equal pressure on all sides gives no polarisation.", "For comparison, the crystal was relaxed again and calculated wholly in PBEsol, with a U of 3.5 eV on Ru. Its volume there is 1.2% smaller. Its gap on the k-mesh is then 1.53 eV. That gives a largest longitudinal e of 0.13 C/m² and d of 2.0 pC/N. That relaxation, and any run in PBEsol with phonons or Berry phases, count in this record's times, but not in its values.", "The remaining notes are on the crystal's structure and ground state.", "The magnetic order is undecided, since the lowest states are too close to rank with confidence.", "The gap depends on the order: in r²SCAN and on the same k-points, another state, with a net moment of 2.0 μB per formula unit, has a gap that is 0.09 eV narrower.", "Without a U, the gap in r²SCAN of a compound with moments on an open d shell can be several times too narrow."]}, "run_times": {"this_property": ["r²SCAN finite-difference Γ-point phonons with their ground state (18 atoms, 196 k-points, spin-polarised): 5.5 min on 16 vCPUs (AMD EPYC).", "r²SCAN single point with Berry-phase polarisation, 15 runs (18 atoms, spin-polarised): from 8 s to 49 s (both of those: 196 k-points) on 16 vCPUs, summing to 8.9 min.", "HSE06 single point (18 atoms, 32 k-points, spin-polarised): 33 s on 16 vCPUs (AMD EPYC).", "HSE06 DFPT permittivity and Born charges with their ground state (18 atoms, 32 k-points, further k-points of its own for the field's response, spin-polarised): 2.7 min on 32 vCPUs (AMD EPYC).", "PBEsol+U single point, 5 runs (18 atoms, spin-polarised): from 9 s (32 k-points, light settings) to 29 s (196 k-points) on 4 vCPUs, summing to 77 s.", "PBEsol+U search for the lowest filling of the orbitals, 2 runs (18 atoms, 12 k-points, spin-polarised, light settings): 7 to 32 s each on 4 vCPUs.", "PBEsol+U relaxation (18 atoms, 48 k-points, spin-polarised, 5 steps): 8 s on 16 vCPUs (AMD EPYC).", "PBEsol+U single point with band energies, 3 runs (18 atoms, 196 k-points, spin-polarised): from 13 s (bands at 26 k-points) to 19 s (bands at 42 k-points) on 16 vCPUs (AMD EPYC), summing to 48 s.", "PBEsol+U DFPT Γ-point phonons, permittivity and Born charges with their ground state (18 atoms, 75 k-points, further k-points of its own for the field's response, spin-polarised): 70 s on 16 vCPUs (AMD EPYC).", "PBEsol+U single point with Berry-phase polarisation (18 atoms, 147 k-points, spin-polarised): 41 s on 4 vCPUs (AMD EPYC).", "PBEsol+U single point with Berry-phase polarisation, 4 runs (18 atoms, 147 k-points, spin-polarised): 12 to 18 s each on 16 vCPUs (AMD EPYC), summing to 63 s.", "Together these used 6.5 vCPU-hours."]}}